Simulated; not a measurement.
{"formula": "Al2Mo3O12", "space_group": "Pbcn", "property": "point defect", "of": {"defect": "interstitial Al"}, "method": {"name": "r²SCAN supercell at one k-point, searched from several starting structures in PBEsol, corrected for its size, and set against HSE06's band edges", "program": "VASP 6.6.1, with our DFT code for the band edges and the permittivity, our DFT code for the search for higher spins, and pydefect 0.10.1 for the correction", "known_error": "This sort of defect wasn't checked systematically, but donors' levels deeper than 0.1 eV were 0.4 eV from measured ones on average, and anion vacancies' 0.6 eV; formation energies were 0.5 eV off for Schottky and Frenkel pairs, nearly all in halides, and a like calculation of neutral oxygen vacancies was 0.8 eV off."}, "notes": ["Charges from +3 to −1 were calculated, in a supercell of 68 atoms whose images lie 9.0 Å apart. There, at one mean-value k-point, away from Γ, VASP relaxed 15 defect structures with PBEsol, and then, with r²SCAN, the best at each charge that the defect held. A relaxation stops, often at its first step in the second functional, once it is predicted to gain under 4 meV more in the first or 8 meV in the second, and that gain is counted. One that runs out of steps may have up to 50 meV left. The size correction (after Kumagai and Oba) uses a static permittivity of 6.3 to 6.7 by axis.", "The remaining notes are on the crystal's structure and ground state.", "In a wide-gap oxide of Ti, V, Nb, Ta, Mo or W, the gap in r²SCAN is typically 0 to 15% below the measured edge of absorption, by our tests."], "caution": "Some of these results are doubtful; see the notes after them.", "structure": {"cell": {"a": 12.541, "b": 9.048, "c": 9.13}, "sites": [["Al", "8d", 0.1195, 0.2502, 0.0356], ["Mo", "4c", 0, 0.5242, 0.25], ["Mo", "8d", 0.1452, 0.1019, 0.3799], ["O", "8d", 0.0208, 0.1796, 0.4239], ["O", "8d", 0.0628, 0.3652, 0.8825], ["O", "8d", 0.0965, 0.4102, 0.1667], ["O", "8d", 0.1401, 0.0906, 0.9069], ["O", "8d", 0.1722, 0.1365, 0.1935], ["O", "8d", 0.2439, 0.1802, 0.4929]], "relaxed_in": "r²SCAN", "starting_structure": "a calculated one from the Materials Project"}, "values": {"host_band_gap_eV": 5.28, "stable_charges": [3, 2, 1, 0], "transition_levels": [{"charges": "+3/+2", "above_valence_band_eV": 1.94, "below_conduction_band_eV": 3.35}, {"charges": "+2/+1", "above_valence_band_eV": 3.59, "below_conduction_band_eV": 1.69}, {"charges": "+1/0", "above_valence_band_eV": 4.08, "below_conduction_band_eV": 1.2}], "formation_energy_with_fermi_level_at_valence_band_top_eV": {"+3": -4.82, "+2": -2.88, "+1": 0.71, "0": 4.8}, "formation_energy_with_fermi_level_in_mid_gap_eV": 2.4, "growth_for_these_energies": {"favours_the_defect": "most", "chemical_potentials_from_elements_at_0_K_eV": {"Al": -5.19}, "in_equilibrium_with": ["solid Al₂O₃ from the Materials Project", "solid Mo₄O₁₁ from OQMD"]}, "opposite_growth": {"chemical_potentials_from_elements_at_0_K_eV": {"Al": -6.86}, "in_equilibrium_with": ["O₂ gas at 1000 K and 1 bar", "solid MoO₃ from the Materials Project"], "adds_to_formation_energy_eV": 1.67}, "unpaired_electrons": {"+3": 0, "+2": 1, "+1": 2, "0": 1}, "capture_of_a_carrier": {"charge_before": 3, "captures": "electron", "zero_phonon_line_eV": 3.35, "relaxation_energy_eV": null, "mean_phonon_energy_meV": null, "huang_rhys_factor": null, "classical_barrier_to_nonradiative_capture_eV": null, "emission_peak_if_radiative_eV": null, "emission_width_at_300_K_eV": null}}, "ground_state": {"method": "r²SCAN", "program": "our DFT code", "energy_above_hull_meV_per_atom": 0, "magnetic_order": "none"}, "notes_on_the_results": {"notes": ["Aligned by the mean electrostatic potential, HSE06's valence-band top lies 0.72 eV below r²SCAN's, and its conduction-band bottom 0.35 eV above r²SCAN's, whose gap is 4.21 eV with the supercell's settings. Unless it is said below, a deep level stays put while those edges move, so its depth changes by that edge's shift.", "At a charge of +3, it has 4 O at 1.77 to 1.81 Å. At a charge of +2, with one unpaired electron and 90% of the atoms' spin on one Mo, it has 5 O at 1.81 to 2.08 Å. At a charge of +1, with two unpaired electrons and 87% of the atoms' spin on two Mo, it has 4 O at 1.75 to 1.82 Å. At a charge of 0, with one unpaired electron and 87% of the atoms' spin on three Mo, it has 4 O at 1.77 to 1.81 Å.", "From its element at 0 K, whatever else that would form, it costs 5.19 eV less.", "Where a closed shell's last filled and first empty orbitals lay close in energy and were at least partly localised, our DFT code relaxed it in r²SCAN both without spin and as a triplet. For the charge of +1, where they lay 0.18 eV apart, the triplet was then relaxed in VASP too, and there it lies 0.31 eV lower than the closed shell, and so takes its place. No state with opposed spins and no net moment was sought.", "At a charge of +3 the defect can capture an electron from the conduction-band bottom, which frees 3.35 eV. The energy that the atoms then give to phonons is uncertain, since before they move the captured carrier may lie partly in a band, so it isn't given, and nor is what follows from it. Any error in HSE06's gap passes into these energies. The electron is taken from its band's edge, though by this method it first traps itself in this crystal, by 0.88 eV, which would lower the zero-phonon line by as much.", "With the Fermi level at the valence-band top, the formation energy is 11.61 eV at a charge of −1. By these runs that charge is never stable, and in a larger cell the defect may not keep it.", "O₂ is taken as no richer than at 1000 K and 1 bar, and all else is at 0 K. With the Fermi level less than 1.61 eV above the valence-band top its energy is below zero, so it would form until it had pushed the Fermi level back.", "The size correction reaches 2.5 eV, so the energy at a charge of +3 is less sure. Each charge's spin was chosen in PBEsol, unless a triplet was run as above, and at a k-point that splits degenerate levels, so a higher one may be the true one. Only its likeliest places were calculated, so a lower one may have been missed. Only the nearest neighbours are listed, so longer bonds may be left out. In such a compound of Mo, HSE06's gap may be too wide as well as too narrow, and the levels' depths err with it. The edges' error also passes into the formation energies of charged states, and of those with a shallow or localised carrier."]}, "run_times": {"this_property": ["Our DFT code, r²SCAN single point (68 atoms, 8 k-points): 30 s on 4 vCPUs (Intel Xeon).", "Our DFT code, HSE06 single point with band energies (68 atoms, 4 k-points, bands at 2 k-points): 4.0 min on 32 vCPUs (AMD EPYC).", "Our DFT code, r²SCAN single point with band energies (68 atoms, 24 k-points, bands at 4 k-points): 24 s on 16 vCPUs (AMD EPYC).", "Our DFT code, r²SCAN DFPT Γ-point phonons, permittivity and Born charges with their ground state (68 atoms, 8 k-points, further k-points of its own for the field's response): 5.5 min on 16 vCPUs (AMD EPYC).", "pydefect, finite-size charge corrections, 20 runs: 2 to 5 s each on 4 vCPUs, summing to 60 s.", "Our DFT code, r²SCAN relaxation of a supercell's atoms, to compare its spins, 2 runs (69 atoms, 1 k-point): 4.3 min (4 steps) and 30 min (spin-polarised, 14 steps) on 4 vCPUs (Intel Xeon).", "Its runs, timed or not, include those on the perfect crystal, and any on an element, but not those behind its hull of competing phases."]}}